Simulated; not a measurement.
{"film": "amorphous Ga–Sn–Zn oxide (Ga:Sn:Zn = 1:2:4)", "defect": "an oxygen vacancy", "series": "Oxygen vacancies in amorphous Ga–Sn–Zn oxide (Ga:Sn:Zn = 1:2:4), from site to site", "method": "Plane-wave PAW DFT in our DFT code, at the one k-point (¼, ¼, ¼) and at the film's own fixed lattice. r²SCAN found the structures, with the middle of a smooth cutoff at 330 eV in the searches and then at 540 eV. HSE06, DD-PBE0 and HISS are single points at those structures, at 510 eV. DD-PBE0 has 1/ε∞ = 0.275 of exact exchange, by the film's calculated ε∞, and HISS is a double range-separated hybrid. An even number of electrons was relaxed without spin, and then tested for a lower magnetic state in r²SCAN, but in the hybrids only at saddles with a narrow gap. \"HSE06, relaxed\" is no single point, but has each structure converged again in HSE06. At each charge DFT relaxed starting structures about the site, and for a full shell that stayed there a learned potential proposed more. The lowest form at the site was taken, which needn't be the lowest in the cell. Where hops were searched, it then settled, step by step, into any lower minimum that it reaches with its electrons kept, either over less than 0.2 eV or, if that minimum is no hop away, by a way no higher than its lowest hop. Values are for the settled form unless they say otherwise. A vacancy lies at that O site of the perfect film which is left over when all O are matched to those by the least movement, so it can move while trapped electrons stay on some of the same metals. An ionised one often settles at another site, and its main level then includes that move. Annealing, which wasn't done, would let an ionised one find lower sites and the glass close up further about it, and so raise its levels. Where no other start held two electrons, some moved metals or an O by 1 to 3 Å to make room for them, and how fast such a form arises is unknown. A formation energy has the Fermi level at the conduction edge, counts O from ½O₂ and H from ½H₂ at rest, and has Kumagai and Oba's correction for a charge's images. A level (q/q′) is the Fermi level at which those charges tie. Levels are counted from the same method's conduction edge in the perfect cell, with its atoms at rest, so a negative one is in the gap and a positive one in the band. That edge is at Γ, from a 2×2×2 mesh. Electrons that spread over more than a quarter of the atoms are the band's, and give no value. Atoms' shares and charges, lengths and harmonic wavenumbers are r²SCAN's. A free energy adds the ideal gas and three modes for each atom that comes or goes, and no other change in the film's vibrations or edges. To see whether the glass itself had relaxed, each full shell's form was undone, with any missing O put back in the best of up to 25 holes. A form one hop away wasn't, and may include such a gain. It's the end of one of the lowest few hops, and others may end lower. A metal counts as bonded to O and to H within 2.35 and 2.2 Å for Ga, 2.6 and 2.35 Å for Sn and 2.5 and 2.25 Å for Zn. A bond to O is broken or made if it passes that by 0.15 Å on both sides. Coordinates are in Å from the O, the vacant site, the H or the middle of two H.", "film's_making": "The film is modelled by 6 cubic and periodic cells of 165 atoms, with no surface and no hydrogen of their own. They're fully oxidised (Ga at +3, Sn at +4, Zn at +2), so no cation dopes them, and they have no carriers. A learned potential cooled each from a melt, at 30 K/ps from 1,900 to 700 K, at no pressure. Its cations began mixed at random, and cells so small can't show whether they would separate. r²SCAN relaxed the cells to zero pressure, though a cube keeps a shear stress, mostly of 1 to 2 GPa, and aged them: it put a vacancy (neutral, and +2) or a proton at each O, or a hydride beside each metal atom, relaxed, undid that and relaxed again, and kept forms that were over 0.04 eV lower with no O–O or metal–metal bond. A wider search can still find lower ones. A sputtered or ALD film isn't made so, and its structure may differ.", "known_errors": "A random sample of defects was repeated, across some tens of amorphous oxides of In or Sn with various other cations. At the same structures, 34 r²SCAN levels differed in VASP by 0.03 eV, and 70 formation energies by 0.05 (root mean squares; 2 and 4% of the gap). From each method's conduction edge, 136 levels lay on average 0.53 eV higher in r²SCAN than in the RPA with G₀W₀'s edge, and 0.38 higher in HSE06 (20 and 14% of G₀W₀'s gap). DD-PBE0's and HISS's differed from the RPA's by 2 and 4% of it (root mean squares), though their gaps are 19 and 23% wider. None of those was a one-electron level, or that of a hydroxyl's own search. The following tests are of the same methods in amorphous In–Ga–Zn oxides, and not in this film. At 34 sites r²SCAN's search was repeated with twice the effort and another seed. Of their 60 forms, 49 kept their energy within 0.05 eV. Seven came out lower, by up to 0.4 eV (about 30% of r²SCAN's gap), and four higher, by up to 0.75. Forms in five compositions were relaxed again in cells eight times as large, in r²SCAN at the lower cutoff and with no new search. Some bare vacancies then gave their electrons to the band, and fell by 0.4 to 1.5 eV (30% of r²SCAN's gap or more), so the small cell can hold forms that a film wouldn't. They were all three neutral ones whose filled level lay within 0.3 eV of the conduction edge, three of 13 from there to 0.7, and seven of nine at +1 within 0.6, but none of 13 deeper forms. With electrons kept at the defect, 39 levels moved by 0.05 eV (root mean square; 4% of that gap), and 81 formation energies by 0.06, but 20 others, in which more than five atoms move over 0.5 Å, by 0.18 (15%). Where the ionised vacancy barely stays at its site, how far it settles depends on the search. ", "lab_check": "Nothing that this method gives for defects in this film has been checked against measurements. Against six measured amorphous oxides with Sn or Mg, HSE06's gaps were on average 31% too narrow, and HISS's and DD-PBE0's 12 and 15% off (root mean squares). What follows is of the same method in oxides of In, Ga and Zn alone. We found no measured thermodynamic level or formation energy of this defect in an amorphous film, so those and their trends with composition are unchecked. In crystalline ZnO, each method makes the vacancy deep, with no stable +1 charge, as is observed. Its filled level's depth there was 32% (1.0 eV) less than its absorption peak's energy in HSE06, which misses our bar of 0.8 eV, and 9 to 11% less in DD-PBE0 and HISS. With no bar set, 53 neutral vacancies' filled levels in amorphous InGaZnO₄ were compared with the mean optical depths of states in two sorts of transistor, which were put down to vacancies only by comparison with DFT. On average HSE06's were 17 and 31% too shallow, DD-PBE0's 36 and 13% too deep, and HISS's within 15%. HSE06's gap of amorphous InGaZnO₄ is 21% under measured ones, and DD-PBE0's and HISS's are 8 to 9% over.", "cell": {"atoms": "Ga10 Sn20 Zn40 O95", "side_Å": 12.71, "film's_density_g/cm³": 5.86}, "site": "cell 4, site 113 (GaSnZn), an O that was chosen at random, apart from its cell's others", "that_O_in_the_perfect_film": {"its_metals_(and_how_many_O_each_has)": "Ga at 1.95 Å (5 O), Zn at 1.98 Å (4 O), Sn at 2.01 Å (6 O)", "Bader_charge_e": -1.31, "electron's_potential_energy_over_the_mean_at_O_eV": 0.35, "atoms_within_3.5_Å_xyz": "O 0.00 0.00 0.00; Ga 1.73 -0.77 -0.48; Zn -1.30 -1.29 0.76; Sn -0.99 1.75 0.06; Zn 1.33 0.43 2.24; O -2.37 0.58 1.06; O 0.84 -2.10 -1.44; O 2.00 -1.24 1.31; O 0.01 1.98 1.96; O 2.65 0.79 -0.78; O -2.11 1.20 -1.77; O 0.00 2.84 -1.34; Zn -2.73 -0.60 -1.70; Zn -0.10 -1.41 -3.01; O -0.39 -2.51 2.15; O -2.63 -2.00 -0.45; O 0.62 0.37 -3.27; Zn 1.91 2.50 -1.46"}, "cell's_gap_eV": {"r²SCAN": 1.39, "HSE06": 2.55, "DD-PBE0": 3.5, "HISS": 3.46, "HSE06, relaxed": 2.63}, "calculated_static_permittivity_in_the_correction": 13.1, "charges": [{"charge": "+2", "starting_structures": "27, of which 2 went to another place or bonding", "film's_change": {"furthest_move": "Zn by 0.74 Å", "move_over_0.5_Å": "1 Zn", "bonds_made": "1 Zn–O"}, "atoms_within_3.5_Å_xyz": "Sn -1.13 1.91 0.05; Ga 2.14 -0.94 -0.48; O 0.00 1.75 1.75; O 1.78 -1.25 1.28; O 0.93 -1.94 -1.45; O -2.36 0.57 0.94; Zn -1.82 -1.41 1.25; O 2.51 0.81 -0.60; Zn 1.39 0.39 2.32; O -2.04 1.18 -1.74; O -0.02 2.85 -1.33; Zn -2.70 -0.64 -1.65; Zn -0.07 -1.36 -3.04; O -2.67 -2.00 -0.34; O 0.63 0.41 -3.27; Zn 1.90 2.54 -1.43; O -0.40 -2.63 2.27", "formation_energy_eV": {"r²SCAN": 3.35, "HSE06": 3.53, "DD-PBE0": 4.36, "HISS": 4.51, "HSE06, relaxed": 3.6}, "of_which_the_images'_correction_in_r²SCAN_eV": 0.44, "a_lower_form_one_hop_away": {"hop": "the vacancy moves", "barrier_in_r²SCAN_eV": 0.53, "formation_energy_eV": {"r²SCAN": 3.18, "HSE06": 3.35, "DD-PBE0": 4.18, "HISS": 4.37, "HSE06, relaxed": 3.43}}}, {"charge": "+1", "starting_structures": "4", "trapped_electrons": {"of_the_highest_filled_level": "Sn with 5 O has 29% (and gains 0.53 e)"}, "film's_change": {"furthest_move": "Zn by 0.69 Å", "move_over_0.5_Å": "1 Zn", "bonds_made": "1 Zn–O"}, "trapped_electrons'_Kohn–Sham_level_eV": {"r²SCAN": -0.38, "HSE06": -0.91, "DD-PBE0": -1.74, "HISS": -1.42, "HSE06, relaxed": -1.0}, "formation_energy_eV": {"r²SCAN": 3.43, "HSE06": 3.46, "DD-PBE0": 3.9, "HISS": 4.12, "HSE06, relaxed": 3.5}, "of_which_the_images'_correction_in_r²SCAN_eV": 0.12}, {"charge": "0", "starting_structures": "33", "trapped_electrons": {"of_the_highest_filled_level": "Sn with 3 O has 30% (and gains 1.07 e)"}, "film's_change": {"furthest_move": "O by 0.85 Å", "move_over_0.5_Å": "1 O and 1 Zn", "bonds_made": "1 Sn–O and 1 Zn–O"}, "atoms_within_3.5_Å_xyz": "Sn -0.87 1.79 -0.05; Ga 2.09 -0.87 -0.48; O 1.75 -1.16 1.29; Zn -1.78 -1.32 1.23; O 0.90 -1.88 -1.45; O -2.33 0.61 0.96; O 2.60 0.84 -0.71; Zn 1.42 0.48 2.41; O 0.11 1.92 2.35; O -2.06 1.22 -1.89; Zn -2.67 -0.58 -1.65; O -2.67 -1.95 -0.35; Zn -0.08 -1.31 -3.06; O 0.62 0.45 -3.33; O -0.43 -2.56 2.25", "trapped_electrons'_Kohn–Sham_level_eV": {"r²SCAN": -0.87, "HSE06": -1.56, "DD-PBE0": -2.42, "HISS": -2.14, "HSE06, relaxed": -1.65}, "formation_energy_eV": {"r²SCAN": 3.23, "HSE06": 2.99, "DD-PBE0": 3.02, "HISS": 3.27, "HSE06, relaxed": 2.99}}], "level_(+2/0)_from_the_conduction_edge_eV": {"r²SCAN": -0.06, "HSE06": -0.27, "DD-PBE0": -0.67, "HISS": -0.62, "HSE06, relaxed": -0.3}, "that_level_with_the_lower_forms_one_hop_away_eV": {"r²SCAN": 0.02, "HSE06": -0.18, "DD-PBE0": -0.58, "HISS": -0.55, "HSE06, relaxed": -0.22}, "stable_charge_at_the_conduction_edge,_before_any_hop": {"r²SCAN": "0", "HSE06": "0", "DD-PBE0": "0", "HISS": "0", "HSE06, relaxed": "0"}, "those_methods_agree_on_it": true, "levels_with_every_charge_at_the_chosen_site_eV": {"(+2/+1)": {"r²SCAN": 0.08, "HSE06": -0.07, "DD-PBE0": -0.46, "HISS": -0.39, "HSE06, relaxed": -0.1}, "(+1/0)": {"r²SCAN": -0.21, "HSE06": -0.47, "DD-PBE0": -0.88, "HISS": -0.86, "HSE06, relaxed": -0.51}}, "correlation_energy_U_there,_the_second_electron's_level_less_the_first's_eV": {"r²SCAN": -0.29, "HSE06": -0.4, "DD-PBE0": -0.42, "HISS": -0.47, "HSE06, relaxed": -0.42}, "notes": ["At charge +1, in r²SCAN, the highest filled level lies over the conduction edge or within 0.6 eV of it, so in a larger cell the band may take its electrons.", "In r²SCAN, the other charge is the stable one after that hop."], "note_on_the_runs": "A run of rough relaxations has up to four, with the time of all and the steps of the longest.", "run_times": ["rough r²SCAN relaxations of a search, in our DFT code, 23 runs (164 to 165 atoms): 110 to 1,696 s each on 4 vCPUs (AMD EPYC, Intel Xeon).", "relaxations with a learned potential, and not DFT, 2 runs (164 atoms): 5 to 7 s each on one shared H100.", "r²SCAN relaxation and single point, in our DFT code, 4 runs (164 to 165 atoms): 185 to 1,757 s each on 8 vCPUs (AMD EPYC, Intel Xeon).", "single points in HSE06, DD-PBE0, HISS, with the search for lower states, in our DFT code, 4 runs (164 to 165 atoms): 666 to 4,599 s each on 16 vCPUs (AMD EPYC).", "HSE06 relaxation and single point, in our DFT code, 4 runs (164 to 165 atoms): 377 to 1,925 s each on 16 vCPUs (AMD EPYC).", "the molecule O₂ in each method, in our DFT code (2 atoms): 256 s on 8 vCPUs (AMD EPYC).", "r²SCAN force constants by finite differences, in our DFT code (165 atoms): 407 s on 8 vCPUs (Intel Xeon).", "single points in r²SCAN, HSE06, DD-PBE0, HISS, with the search for lower states, in our DFT code (165 atoms): 2,492 s on 32 vCPUs (AMD EPYC).", "single points in HSE06, with the search for lower states, in our DFT code (165 atoms): 40 s on one H100."]}